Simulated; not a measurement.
{"formula": "Fe3Ni3Pd2", "space_group": "Pmmm", "property": "Bader charges", "method": {"name": "r²SCAN, with Bader's analysis of the density", "program": "our DFT code", "known_error": "In our tests on over 100 crystals, our DFT code's and VASP's mean charges of an element differed by 0.01 e in the median, and by about 0.3 e at most, in perchlorates, where our DFT code's match a calculation with all the electrons."}, "notes": ["Sites are numbered by element in the order of the structure's list, and are given only where an element's atoms differ by 0.05 e or more.", "A Bader charge is not an oxidation state: in a salt it's usually smaller, and in an alloy it also counts how the atoms share the space.", "Our own script averages the atoms' charges, and gives any maximum of the density on a bond between two like atoms of a non-metal or metalloid to those atoms.", "Electrons between the atoms, as in an electride, count as an atom's unless the density has a maximum there.", "The remaining notes are on the crystal's structure and ground state.", "r²SCAN puts the magnetic metals Cr, Fe and Co too low in energy beside many of their compounds, so one that has been made can seem unstable, most of all where that element is among its competing phases.", "r²SCAN can give a metal moments that are too large, or that the real one lacks, and can choose the wrong order."], "structure": {"cell": {"a": 3.654, "b": 3.69, "c": 7.3}, "sites": [["Fe", "1a", 0, 0, 0], ["Fe", "2s", 0.5, 0, 0.2539], ["Ni", "1c", 0, 0, 0.5], ["Ni", "1f", 0.5, 0.5, 0], ["Ni", "1h", 0.5, 0.5, 0.5], ["Pd", "2r", 0, 0.5, 0.2533]], "relaxed_in": "r²SCAN", "starting_structure": "a calculated one from the Alexandria database"}, "values": {"mean_charges_e": {"Fe": 0.51, "Ni": -0.08, "Pd": -0.66}, "charges_of_unlike_sites_e": {"Fe1": 0.43, "Fe2": 0.56, "Ni1": -0.04, "Ni2": -0.14, "Ni3": -0.04}, "mean_basin_volumes_Å3": {"Fe": 10.8, "Ni": 11.6, "Pd": 15.7}}, "ground_state": {"method": "r²SCAN", "program": "our DFT code", "energy_above_hull_meV_per_atom": 39, "magnetic_order": "ferromagnetic"}, "run_times": {"this_property": ["Our DFT code, r²SCAN single point with Bader charges (8 atoms, 900 k-points, spin-polarised): 45 s on 16 vCPUs (AMD EPYC)."]}}